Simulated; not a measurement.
{"step": "SiIOC(CH3)(CHC(CH3)(O))* → acac* + SiI*", "abbreviations": {"acac": "acetylacetonate, C5H7O2"}, "face": "NiSi₂(111)", "about": "Part of a network of reactions for the thermal atomic layer deposition of NiSi2 on itself. The slab was cut from the crystal at rev-vdW-DF2's lattice (a = 5.437 Å), and is 10.9 Å thick, with its lowest 50% of atoms held and Si outermost. In rev-vdW-DF2 it had the lowest surface energy of 18 endings of 9 low-index faces that aren't polar, each in its smallest cell, at chemical potentials midway between those of the film's equilibria with its two neighbouring solids. In rev-vdW-DF2's tests of this slab with Cl, CO and an adatom, a finer k-mesh than the energies' moved an energy of adsorption by up to 0.02 eV (2.5%), a wider cell (where the site was the same) by 0.009 eV (1.1%), and more held layers by 0.01 eV (1.2%), where the percentages are of those energies' mean size.", "method": "Plane-wave PAW DFT in our DFT code. rev-vdW-DF2 made the structures and vibrations, from starts that learned potentials proposed, and r²SCAN+rVV10, optB88-vdW and RPBE are single points on those structures. optB88-vdW is close kin to rev-vdW-DF2, so their agreement shows little, and RPBE has no dispersion, so it binds large fragments too weakly. A star marks what is adsorbed. Each fragment is alone in its cell on a clean face, where a film that grows is crowded and rough. Energies are electronic, with no zero-point energy unless they say so. The slab is Ni36Si72, with its lowest 54 atoms held, in a cell of 1.15 nm² by 30 Å, with a dipole correction. Its k-mesh is 2×2 shifted for structures and 3×3 shifted for energies, which are extrapolated from a Gaussian smearing of 0.2 eV. Each energy had a search for lower electronic states. rev-vdW-DF2's also tested for a magnet, and the other methods have spin only where it found one. Wavenumbers are with the slab held still, so by the reduced mass the stretch of a bond to one of its atoms is too low, by up to about half where that atom is much the lighter. Reactants and products are each at their lowest found, and apart, from runs that aren't among those timed here. Atoms count as bonded within 1.22 times the sum of their covalent radii plus 0.1 Å, and hollows of different stacking aren't told apart.", "search": "The learned potential PET-MAD began 18 scans and 40 guesses with the bonds half made, and refined the lowest, which it also tried at 24 other places. Another learned potential climbed from 32 copies of the lowest tops. DFT tried 2 of the lowest paths, and a lower one may exist. Moves between sites and conformers are taken to be faster than the step. One calculator jumped between all these structures, which is the likely cause of any warning on its trajectory's energy.", "known_errors": ["Against 15 barriers of small molecules on Ru, Rh, Ir and NiAl, derived from measurements (three are those of functionals that match molecular beams, one of them RPBE), the mean absolute error was 0.41 eV (46% of the mean size) in rev-vdW-DF2, 0.50 (55%) in r²SCAN+rVV10, 0.35 (39%) in optB88-vdW and 0.16 (18%) in RPBE. On average rev-vdW-DF2 put the 7 from the gas 0.56 eV (77%) too low, the 5 splittings on the surface 0.29 eV (31%) too low and the 3 recombinations 0.28 eV (22%) too high. In rev-vdW-DF2, 29 differences between them of over 0.2 eV (0.87 on average) were 58% off, and 86% had the right sign. So rev-vdW-DF2 missed our pass mark (0.2 eV and 25%, with differences under 50% off and 85% right in sign). RPBE met it. Trends between faces are barely tested. No measured case had a halogen, a precursor or a large ligand, or was on Mo or a silicide.", "A random 162 steps were searched again on PET-MAD alone, about three times as hard and from another seed. In rev-vdW-DF2 its top was over 0.1 eV lower (about 14% of a typical barrier) in 24, and that much higher in 11. Only 10 of the lower ones were converged saddles that lead to the products, and those were at most 0.5 eV lower.", "As a test of the program alone, VASP made r²SCAN+rVV10 single points on the same structures for 1099 steps of smaller fragments without spin. Its barriers differed from our DFT code's by a mean 0.004 eV (0.6% of their mean size), and by at most 0.03."], "outcome": "The top is a saddle that was converged on DFT's forces, with a negative curvature along its mode. DFT relaxations from its two sides gave the structures before and after it. Those could stop at 0.05 eV/Å, so either may be a shelf and no true minimum.", "top_above_the_reactants_eV": {"rev-vdW-DF2": 1.23, "r²SCAN+rVV10": 1.35, "optB88-vdW": 1.21, "RPBE": 0.97, "range": "0.38 eV, 32% of their mean size (0.14 eV without RPBE)"}, "reaction_energy_eV": {"rev-vdW-DF2": 0.59, "r²SCAN+rVV10": 0.74, "optB88-vdW": 0.6, "RPBE": 0.27, "range": "0.47 eV, 85% of their mean size (0.15 eV without RPBE)", "signs": "agree"}, "rates": {"about": "By transition-state theory, at kT/h over the highest in free energy of the top and the two sides, with no tunnelling, diffusion or count of equivalent paths. Where two fragments meet, a constant is per site, and is to be multiplied by both coverages. The adsorbate's atoms vibrate harmonically on a rigid slab, with imaginary modes and those under 50 cm⁻¹ raised to that, which understates the entropy of what is loosely bound.", "°C": [200, 300, 400], "forward": {"rev-vdW-DF2_zero_point_change_to_the_top_eV": -0.06, "rev-vdW-DF2_prefactor_over_the_top_at_300_°C_per_s": "6.1e+13", "log10_rate_constant_per_s": {"rev-vdW-DF2": [1.2, 3.5, 5.1], "r²SCAN+rVV10": [0.0, 2.5, 4.2], "optB88-vdW": [1.5, 3.7, 5.3], "RPBE": [4.0, 5.8, 7.0], "range": [4.0, 3.3, 2.8], "range_without_RPBE": [1.5, 1.2, 1.1]}}, "backward": {"rev-vdW-DF2_zero_point_change_to_the_top_eV": -0.01, "rev-vdW-DF2_prefactor_over_the_top_at_300_°C_per_s": "1.4e+12", "log10_rate_constant_per_s": {"rev-vdW-DF2": [5.4, 6.6, 7.4], "r²SCAN+rVV10": [5.8, 6.9, 7.7], "optB88-vdW": [5.8, 6.9, 7.7], "RPBE": [4.8, 6.1, 7.0], "range": [1.0, 0.8, 0.7], "range_without_RPBE": [0.4, 0.3, 0.3]}}}, "in_rev-vdW-DF2": {"apart": {"SiIOC(CH3)(CHC(CH3)(O))*": "O to 1 Si; C to 1 Si; Si to 1 Ni and 2 Si", "acac*": "O to 1 Si (×2)", "SiI*": "Si to 1 Ni and 2 Si; I to 1 Si"}, "along_the_path": {"before": {"eV_against_the_top_on_the_structures_mesh": -0.42, "parting_O14–Si15_Å": 1.73, "bonded": "O to 1 Si; Si to 1 Ni and 2 Si"}, "top": {"eV_against_the_top_on_the_structures_mesh": 0.0, "parting_O14–Si15_Å": 2.25, "bonded": "O to 1 Si (×2); Si to 1 Ni and 2 Si"}, "after": {"eV_against_the_top_on_the_structures_mesh": -0.42, "parting_O14–Si15_Å": 3.68, "bonded": "O to 1 Si (×2); Si to 1 Ni and 2 Si"}}, "at_the_top": {"bonds_to_the_slab_Å": {"O6–Si(s)": [1.74], "O14–Si(s)": [1.79], "Si15–Si(s)": [2.38, 2.41], "Si15–Ni(s)": [2.42]}, "own_bonds_Å": {"C1–C5": 1.49, "C5–O6": 1.33, "C5–C7": 1.4, "C7–C9": 1.39, "C9–C10": 1.49, "C9–O14": 1.37, "O14–Si15": 2.25, "Si15–I16": 2.54}, "bader_charge_e": -1.13, "bader_charges_e": {"C1": 0.02, "C5": 0.63, "O6": -1.35, "C7": 0.0, "C9": 0.52, "C10": 0.02, "O14": -1.37, "Si15": 0.57, "I16": -0.41}, "work_function_eV": {"clean": 4.74, "with_it": 4.23}, "d_band_centre_of_the_bonded_atoms_when_clean_eV": -2.67, "moment_of_the_cell_μB": 0.46, "largest_move_of_a_slab_atom_Å": 0.21, "wavenumbers_cm-1": "129i 23 38 53 74 80 104 117 129 148 159 181 206 259 272 340 351 373 423 464 514 586 611 828 859 913 983 988 995 1011 1124 1223 1289 1325 1346 1349 1398 1401 1420 1440 1521 2852 2883 2959 2960 3042 3047 3087", "structure_Å": "C1 0.00 0.00 3.23; H2 -0.33 -0.70 2.43; H3 1.00 -0.35 3.53; H4 -0.69 -0.08 4.07; C5 0.08 1.38 2.68; O6 0.97 1.58 1.71; C7 -0.75 2.41 3.14; H8 -1.38 2.13 3.99; C9 -0.93 3.72 2.70; C10 -1.91 4.65 3.30; H11 -2.37 4.24 4.21; H12 -1.43 5.61 3.54; H13 -2.70 4.87 2.56; O14 -0.25 4.23 1.63; Si15 1.55 5.55 1.45; I16 1.83 5.63 3.97; Si(s) 1.11 1.03 0.07; Si(s) -0.79 4.21 -0.07; Ni(s) 1.06 5.31 -0.91; Si(s) 3.05 4.29 0.09; Si(s) 1.15 7.54 0.14"}}, "run_times": ["a search for a fragment's poses with the learned potential PET-MAD (124 atoms): 1,509 s on 16 vCPUs (AMD EPYC).", "a search for a step's saddles with the learned potential PET-MAD (124 atoms): 2,488 s on 16 vCPUs (Intel Xeon).", "rev-vdW-DF2 search for a saddle and its ends in our DFT code, with the learned potential PET-MAD choosing the steps (124 atoms): 3,445 s on 16 vCPUs (Intel Xeon).", "rev-vdW-DF2 relaxation of a slab in our DFT code (108 atoms): 33 s on 16 vCPUs (AMD EPYC).", "rev-vdW-DF2 single point on a slab in our DFT code, with a search for lower electronic states, 3 runs (108 to 124 atoms): 26 to 771 s each on 16 vCPUs (AMD EPYC).", "r²SCAN+rVV10 single point on a slab in our DFT code, with a search for lower electronic states (108 atoms): 154 s on 16 vCPUs (AMD EPYC).", "optB88-vdW single point on a slab in our DFT code, with a search for lower electronic states (108 atoms): 47 s on 16 vCPUs (AMD EPYC).", "RPBE single point on a slab in our DFT code, with a search for lower electronic states (108 atoms): 34 s on 16 vCPUs (AMD EPYC).", "searches for saddles and their ends with a learned potential, and not DFT (124 atoms): 23 s on one shared H100.", "r²SCAN+rVV10 single point on a slab in our DFT code, with a search for lower electronic states (124 atoms): 319 s on 32 vCPUs (Intel Xeon).", "optB88-vdW single point on a slab in our DFT code, with a search for lower electronic states (124 atoms): 198 s on 32 vCPUs (Intel Xeon).", "RPBE single point on a slab in our DFT code, with a search for lower electronic states (124 atoms): 171 s on 32 vCPUs (AMD EPYC).", "rev-vdW-DF2 force constants of an adsorbate by finite differences in our DFT code, 3 runs (124 atoms): 776 to 1,833 s each on 16 vCPUs (AMD EPYC, Intel Xeon)."]}